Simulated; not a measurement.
{"formula": "CsTbSiS4", "space_group": "P2_12_12_1", "property": "surface energy and band edges", "of": {"face": "(0 1 1)", "termination": "S (out of 3 S), with half a plane of Tb at 0.96 Å, S at 1.20 Å, Si at 1.58 Å, 2 S (out of 3 S) at 1.96 Å and Cs at 2.24 Å beneath it as cut"}, "method": {"name": "r²SCAN+rVV10 on a slab, with HSE06 for the band edges that are marked so", "program": "our DFT code", "known_error": "In our tests on ten faces, ionisation energies were on average 0.4 eV off in HSE06 and 0.8 in r²SCAN, and up to 1.1 and 1.7 too low (MgO), and seven faces' affinities 0.3 and 0.4 eV off on average, and up to 0.9 and 1.2; the surface energy is untested."}, "notes": ["The band edges are the crystal's own, and leave out the face's states in the gap.", "The cut isn't flat, but goes round some atoms.", "The cut breaks 8.4 Cs–S (3.42 to 3.68 Å) and 5.1 Tb–S (2.82 to 2.97 Å) bonds per nm², for the two new faces together.", "The band edges leave out the 4f levels of Tb, which may really lie in the gap and set the ionisation energy or the affinity.", "The slab is bare and stoichiometric. A learned potential (PET-OMat) chose its cut and starting positions, from which r²SCAN+rVV10 relaxed it, with its middle held. A reconstruction may have been missed.", "The remaining notes are on the crystal's structure and ground state.", "Tb is calculated as trivalent, with its 4f electrons held in the core, so their moment and levels are left out. Its PAW file is pslibrary's, regenerated with an added f projector that was set by agreement with VASP.", "The gap in r²SCAN+rVV10 is usually too narrow, but the 4f levels that are left out, above all Pr's and Tb's, can really lie inside a wide gap, and make the real one narrower still."], "values": {"surface_energy_J_per_m2": 0.39, "ionisation_energy_eV": 6.05, "electron_affinity_eV": 2.81, "ionisation_energy_hse06_eV": 6.44, "electron_affinity_hse06_eV": 2.54, "gap_at_face_eV": 2.94, "filled_surface_states_above_valence_top_eV": 0.29, "tensile_surface_stress_averaged_over_directions_N_per_m": 0.1, "outer_atoms_move_out_from_slab_middle_A": {"S": -0.11}}, "structure": {"cell": {"a": 6.318, "b": 6.667, "c": 17.575}, "sites": [["Cs", "4a", -0.0016, 0.01, 0.0315], ["Tb", "4a", 0.2072, 0.5177, 0.7281], ["Si", "4a", 0.2102, 0.0196, 0.3337], ["S", "4a", 0.0547, 0.5153, 0.0945], ["S", "4a", 0.0666, 0.7477, 0.8544], ["S", "4a", 0.1043, 0.246, 0.8456], ["S", "4a", 0.111, 0.0722, 0.2202]], "relaxed_in": "r²SCAN+rVV10", "starting_structure": "a measured one from the Crystallography Open Database", "slab": {"atoms": 84, "thickness_A": 18.7, "surface_cell": {"a": 6.32, "b": 18.8, "gamma": 90.0}}}, "ground_state": {"method": "r²SCAN+rVV10", "program": "our DFT code", "energy_above_hull_meV_per_atom": 0, "magnetic_order_without_4f_moments": "none"}, "run_times": {"this_property": ["The learned potential PET-OMat, first guess at the structure, which DFT may not use (28 atoms): 17 s on 4 vCPUs (Intel Xeon).", "The learned potential PET-OMat, screening and relaxations of candidate slabs, 4 runs: from 94 s (at most 128 atoms, 1 face) to 8.4 min (at most 128 atoms, 14 faces) on 16 vCPUs, summing to 22 min.", "Our DFT code, r²SCAN+rVV10 relaxation in a fixed cell, 7 runs (cell with vacuum): from 24 s (28 atoms, 9 k-points, 4 steps) to 2.0 min (84 atoms, 3 k-points, 7 steps) on 16 vCPUs (Intel Xeon), summing to 7.3 min.", "Our DFT code, r²SCAN+rVV10 single point, 10 runs: from 19 s (28 atoms, 12 k-points, cell with vacuum) to 3.7 min (84 atoms, 8 k-points, cell with vacuum) on 16 vCPUs (Intel Xeon), summing to 12 min.", "Our DFT code, r²SCAN+rVV10 single point, 2 runs (28 atoms): 28 s (4 k-points, cell with vacuum) and 42 s (24 k-points) on 4 vCPUs (Intel Xeon).", "Our DFT code, r²SCAN+rVV10 single point with band energies, 3 runs (cell with vacuum): from 1.8 min (56 atoms, 12 k-points, bands at 16 k-points) to 5.0 min (84 atoms, 8 k-points, bands at 14 k-points) on 16 vCPUs (Intel Xeon), summing to 12 min.", "Our DFT code, r²SCAN+rVV10 single point with band energies, 2 runs (28 atoms, bands at 1 k-point): 30 s (8 k-points) and 40 s (12 k-points) on 4 vCPUs (Intel Xeon).", "Our DFT code, HSE06 single point with band energies (28 atoms, 8 k-points, bands at 2 k-points): 3.1 min on 32 vCPUs (Intel Xeon).", "Our DFT code, HSE06 single point (28 atoms, 4 k-points, cell with vacuum): 2.7 min on 16 vCPUs (Intel Xeon).", "Our DFT code, HSE06 single point (56 atoms, 2 k-points, cell with vacuum): 33 min on 32 vCPUs (Intel Xeon).", "Together these used 34 vCPU-hours.", "These runs were for 4 cuts of its faces together."]}}